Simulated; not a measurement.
{"formula": "Fe2CoAl", "space_group": "F-43m", "property": "magnetic moments under pressure", "method": {"name": "r²SCAN, from cells of slightly less and more volume with the shape and atoms relaxed, at 0 K", "program": "dft", "known_error": "In our tests of r²SCAN on three strongly magnetic metals, the net moment's fall with pressure was within 12% of the measured one in two of them, but three times too small in YFe₂, and in 29 crystals whose d ln m/d ln V was 1 or more, another meta-GGA found no magnetic order in half, and typically differed by a factor of two in the rest."}, "notes": ["The remaining notes are on the crystal's structure and ground state.", "r²SCAN puts the magnetic metals Cr, Fe and Co too low in energy beside many of their compounds, so one that has been made can seem unstable, most of all where that element is among its competing phases.", "r²SCAN can give a metal moments that are too large, or that the real one lacks, and can choose the wrong order."], "structure": {"cell": {"a": 5.714}, "sites": [["Fe", "4a", 0, 0, 0], ["Fe", "4c", 0.25, 0.25, 0.25], ["Co", "4b", 0.5, 0.5, 0.5], ["Al", "4d", 0.75, 0.75, 0.75]], "relaxed_in": "r²SCAN", "starting_structure": "a calculated one from the Open Quantum Materials Database"}, "values": {"log_moment_slope_with_log_volume": 0.89, "hydrostatic_bulk_modulus_GPa": 165}, "ground_state": {"method": "r²SCAN", "program": "dft", "energy_above_hull_meV_per_atom": 69, "magnetic_order": "ferromagnetic"}, "notes_on_the_results": {"notes": ["With 2% less and more volume (steps of 0.02 in ln V), and the shape and atoms relaxed, in the same magnetic order, the pressure changes by +3.48 and −3.14 GPa, which is a bulk modulus of 165 GPa.", "The integral of the spin density's size, which is 1.82 μB per atom, changes by −1.77% when squeezed and by +1.78% when stretched, so d ln m/d ln V is 0.89. The net moment changes by −0.109 and +0.114 μB per formula unit."]}, "run_times": {"this_property": ["r²SCAN relaxation in a fixed cell, 3 runs (4 atoms, 17×17×17 k-mesh, spin-polarised, 1 step): 7 to 8 s each on 16 vCPUs (AMD EPYC), summing to 23 s."]}}